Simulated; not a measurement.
{"formula": "C12H12I3N2Sb", "space_group": "P-1", "property": "refractive index and optical absorption", "method": {"name": "r²SCAN+rVV10 by independent particles, moved to HSE06's gap, without excitons, local fields, phonons or spin–orbit coupling", "program": "dft", "known_error": "In our tests on 54 crystals with direct gaps over 1.2 eV, it missed the refractive index measured below the gap by 3% on average, while Abbe numbers were about a quarter too high, and absorption near the edge was often only half the measured."}, "notes": ["Local fields would lower the index and the absorption most for light polarised perpendicular to its chains. If p, d or f levels of Sb and I form a band edge, spin–orbit coupling mixes them, which can brighten a weak or forbidden transition, though not one that parity forbids, and can shrink the spread between polarisations.", "The onsets share the error of HSE06's gap. In our tests on 150 semiconductors to which it gave 1 to 4 eV, HSE06 missed the measured gap by 0.3 eV on average, and was up to about 1 eV too narrow in ionic ones.", "Coordinates of k are in the reciprocal axes of the conventional cell.", "The remaining notes are on the crystal's structure and ground state.", "The gap in r²SCAN+rVV10 is typically 20 to 30% too narrow, by our tests.", "With spin–orbit coupling a gap in r²SCAN+rVV10 is usually too narrow, so it needn't be nearer the real one than the gap without."], "caution": "Some of these results are doubtful; see the notes after them.", "values": {"refractive_index_at_long_wavelengths": 2.04, "electronic_permittivity": 4.15, "refractive_index_at_589_nm": 2.17, "refractive_index_at_589_nm_by_polarisation": {"at 43° from b": 2.02, "at 12° from c": 2.15, "at 43° from a": 2.32}, "birefringence_at_long_wavelengths": 0.222, "birefringence_at_589_nm": 0.307, "abbe_number": 9.1, "onset_of_direct_absorption_at_1_per_μm_eV": 3.04, "onset_above_band_gap_eV": 0.12, "onset_of_direct_absorption_at_10_per_μm_eV": 3.13, "direct_absorption_at_589_nm_per_μm": 0, "efficiency_of_an_ideal_solar_cell_0.5_μm_thick_by_direct_absorption_percent": 4.2}, "structure": {"cell": {"a": 9.054, "b": 9.932, "c": 10.985, "alpha": 63.76, "beta": 73.96, "gamma": 85.38}, "sites": [["N", "2i", 0.122, 0.1317, 0.1912], ["N", "2i", 0.2636, 0.2492, 0.7146], ["H", "2i", 0.028, 0.6964, 0.8542], ["H", "2i", 0.099, 0.4075, 0.7021], ["H", "2i", 0.153, 0.4934, 0.1253], ["H", "2i", 0.2861, 0.9738, 0.2324], ["H", "2i", 0.2762, 0.6025, 0.677], ["H", "2i", 0.3007, 0.4533, 0.3611], ["H", "2i", 0.3657, 0.7121, 0.3017], ["H", "2i", 0.4243, 0.5571, 0.1012], ["H", "2i", 0.4417, 0.1055, 0.7225], ["H", "2i", 0.4393, 0.3147, 0.3908], ["H", "2i", 0.4404, 0.5851, 0.867], ["H", "2i", 0.48, 0.1493, 0.2165], ["C", "2i", 0.0861, 0.2746, 0.1601], ["C", "2i", 0.1872, 0.3792, 0.1491], ["C", "2i", 0.2183, 0.3853, 0.7023], ["C", "2i", 0.2617, 0.09, 0.2088], ["C", "2i", 0.3177, 0.493, 0.6885], ["C", "2i", 0.3315, 0.3358, 0.1716], ["C", "2i", 0.3687, 0.1881, 0.1997], ["C", "2i", 0.4102, 0.2165, 0.7135], ["C", "2i", 0.4193, 0.4296, 0.3203], ["C", "2i", 0.4412, 0.4411, 0.1713], ["C", "2i", 0.4708, 0.4604, 0.6873], ["C", "2i", 0.4838, 0.6817, 0.2999], ["Sb", "2i", 0.0675, 0.0565, 0.7697], ["I", "2i", 0.0319, 0.7289, 0.4655], ["I", "2i", 0.1985, 0.8299, 0.0312], ["I", "2i", 0.2866, 0.9445, 0.6008]], "relaxed_in": "r²SCAN+rVV10", "starting_structure": "a measured one from the Crystallography Open Database"}, "ground_state": {"method": "r²SCAN+rVV10", "program": "dft", "energy_above_hull_meV_per_atom": 182, "magnetic_order": "none"}, "notes_on_the_results": {"notes": ["Every transition is moved up by 0.58 eV, which makes the least direct gap 2.92 eV, as in HSE06. That is also its band gap.", "The transition across r²SCAN+rVV10's least direct gap, at the zone-boundary point k = (0.5, −0.5, 0), is forbidden or nearly so: its Kane energy 2|p|²/m is under 0.01 eV. The first transition at that point whose mean Kane energy is 1 eV or more lies 0.66 eV higher.", "Some polarisation reaches 1 per μm at 3.02 eV, and at 3.46 eV all of them do, a spread of 0.44 eV. The first polarisation lies at 27° from c and the last at 41° from b, 81° apart.", "Up to 10 eV, the mean ε₂, smoothed by 0.1 eV, has 5 peaks, of which the lowest in energy and the most prominent are 3.4 at 3.6 eV, 4.3 at 4.0 eV, 5.3 at 5.4 eV and 3.6 at 6.2 eV.", "Sunlight (AM1.5G) offers 2.3 mA/cm² above the band gap of 2.92 eV, of which a film 500 nm thick on a mirror, with no reflection at its front, absorbs 1.8. With only the radiative loss of a perfect absorber with that gap, a film's efficiency would be 4.2%.", "Spin–orbit coupling, which is left out, narrows the least direct gap by 0.13 eV, and may move the onsets by as much.", "The remaining notes are on the crystal's structure and ground state.", "The ground state's band edges weren't searched for again with spin–orbit coupling, so its gap with that may be too wide."]}, "run_times": {"this_property": ["HSE06 single point with band energies (60 atoms, 8 k-points, bands at 5 k-points): 41 s on 32 vCPUs (AMD EPYC).", "r²SCAN+rVV10 single point with independent-particle optics (60 atoms, 3×3×3 k-mesh, 316 bands, k·p interpolation between the k-points): 91 s on 16 vCPUs (AMD EPYC).", "r²SCAN+rVV10 single point with independent-particle optics (60 atoms, 3×3×3 k-mesh, 1 k-point for the optics, 85 empty bands): 49 s on 16 vCPUs (AMD EPYC).", "Together these used 59 vCPU-minutes."]}}